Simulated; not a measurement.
{"formula": "KYBeF6", "space_group": "P2_1/m", "property": "refractive index and optical absorption", "method": {"name": "r²SCAN by independent particles, moved to HSE06's gap, without excitons, local fields, phonons or spin–orbit coupling", "program": "dft", "known_error": "In our tests on 54 crystals with direct gaps over 1.2 eV, it missed the refractive index measured below the gap by 3% on average, while Abbe numbers were about a quarter too high, and absorption near the edge was often only half the measured."}, "notes": ["The onsets rest on HSE06's gap, which is too narrow in such halides, and leave out excitons, which lower a real edge and so take back part of that error. In our tests on five, that gap lay from 1.5 eV under the measured edge of absorption to 0.3 above it.", "The remaining notes are on the crystal's structure and ground state.", "The gap of a halide in r²SCAN is typically 25 to 35% too narrow, by our tests."], "structure": {"cell": {"a": 6.309, "b": 5.821, "c": 6.959, "beta": 112.8}, "sites": [["K", "2e", 0.0693, 0.25, 0.2073], ["Y", "2e", 0.3862, 0.25, 0.8203], ["Be", "2e", 0.7661, 0.25, 0.535], ["F", "2e", 0.5486, 0.25, 0.5815], ["F", "2e", 0.9845, 0.25, 0.7409], ["F", "4f", 0.2279, 0.5365, 0.5962], ["F", "4f", 0.319, 0.5019, 0.038]], "relaxed_in": "r²SCAN", "starting_structure": "a calculated one from the Materials Project"}, "values": {"refractive_index_at_long_wavelengths": 1.44, "electronic_permittivity": 2.08, "refractive_index_at_589_nm": 1.45, "refractive_index_at_589_nm_by_polarisation": {"at 54° from a": 1.44, "at 31° from c": 1.45, "along b": 1.45}, "birefringence_at_long_wavelengths": 0.013, "birefringence_at_589_nm": 0.013, "abbe_number": 110, "onset_of_direct_absorption_at_1_per_μm_eV": 10.09, "onset_above_band_gap_eV": 0.24, "onset_of_direct_absorption_at_10_per_μm_eV": 10.68, "direct_absorption_at_589_nm_per_μm": 0, "efficiency_of_an_ideal_solar_cell_0.5_μm_thick_by_direct_absorption_percent": 0.0}, "ground_state": {"method": "r²SCAN", "program": "dft", "energy_above_hull_meV_per_atom": 0, "magnetic_order": "none"}, "notes_on_the_results": {"notes": ["Every transition is moved up by 1.45 eV, which makes the least direct gap 9.98 eV, as in HSE06. The band gap in HSE06 is 9.84 eV, and without phonons nothing is absorbed between the two.", "The transition across r²SCAN's least direct gap, at Γ, is forbidden or nearly so: its Kane energy 2|p|²/m is under 0.01 eV. The first transition at that point whose mean Kane energy is 1 eV or more lies 0.08 eV higher.", "Some polarisation reaches 1 per μm at 10.05 eV, and at 10.26 eV all of them do, a spread of 0.21 eV. The first polarisation lies at 8° from a and the last nearly perpendicular to the ab plane, 90° apart.", "Up to 17 eV, the mean ε₂, smoothed by 0.1 eV, has a peak of 3.2 at 13.2 eV."]}, "run_times": {"this_property": ["HSE06 single point with band energies (18 atoms, 24 k-points, bands at 4 k-points): 10 s on 16 vCPUs (AMD EPYC).", "r²SCAN single point with independent-particle optics (18 atoms, 72 k-points, 36-point k-mesh for the optics, 141 bands, k·p interpolation between the k-points): 56 s on 4 vCPUs (AMD EPYC).", "r²SCAN single point with independent-particle optics (18 atoms, 72 k-points, 1 k-point for the optics, 56 empty bands): 13 s on 4 vCPUs (AMD EPYC).", "Together these used 7.3 vCPU-minutes."]}}